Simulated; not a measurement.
{"formula": "Sr2La2CuTi3O12", "space_group": "P4/mmm", "property": "orbital make-up of the electronic states", "method": {"name": "r²SCAN+U (U = 3 eV on Cu and 1.4 eV on Ti), with Löwdin's projections of the states", "program": "our DFT code", "known_error": "In our tests on eleven compounds of Cr to Ni, VASP's U, which acts on other orbitals than our DFT code's, gave the d states 1 to 9 points more of the valence edge, in one made the lowest empty state another band's, and moved the d states' centre up by up to 0.4 eV and the anion's p down by up to 0.6 in the five where those were compared, while another choice of orbitals often changes a share by 10 to 60% of itself."}, "notes": ["Our DFT code projects the states on free atoms' orbitals, made orthogonal by Löwdin's method, and our own script averages over energy, so counts and shares are approximate.", "A shell's centre is the mean energy of the middle 80% of its filled states, over all its element's atoms, and its marks are the means around their 10% and 90% points. Its count includes its share of the bonds, so a formally empty shell has one too.", "What a shell has below the lowest energy that is counted, as in the 2s bands of N, O and F, is left out, so its count can be short.", "Energies are from the valence-band top, and states are counted down to −12 eV. A shell may have gaps between its marks, so its centre is a mean and needn't be a level. Weight in a distant band can pull a mark far out, and the centre too.", "The U lowers the filled states of the shell that it acts on and raises the empty ones, so these figures depend on its size.", "The shares of the highest filled and the lowest empty state are means over any states that are degenerate with them. Those within 0.3 eV can differ, since a flatter band nearby can outweigh that state.", "The rest of the states lies in shells that aren't named, such as most elements' outer s, or in no orbital, as between the atoms. Most metals' empty p shells aren't projected on, so their neighbours' counts and shares take in part of that weight.", "The empty d shell of Sr is projected on for the shares, and not for the counts.", "The d shells of Sr and La are wide enough to take in part of the neighbours' states, so their weight in the filled states can be too high.", "The f shell of La is empty in the free atom, so its count is mixed in from other states, and its weight in the filled states depends much on the projection.", "r²SCAN puts the empty f levels of La too low, so their share of the lowest empty states can be too high.", "The remaining notes are on the crystal's structure and ground state.", "In our tests on ten oxides and oxychlorides of divalent Cu, the gap in r²SCAN with a U missed measured ones by 0.4 eV on average, and was from 1.0 too narrow to 0.4 too wide.", "r²SCAN+U can choose the wrong magnetic order, or give one to a crystal that really has none."], "caution": "The crystal's structure or ground state is in some doubt; see the notes after the results.", "values": {"filled_shells": {"La 5d": {"electrons_per_atom": 1.1, "centre_eV": -4.68, "lower_mark_eV": -6.1, "upper_mark_eV": -2.9}, "La 4f": {"electrons_per_atom": 0.2, "centre_eV": -3.64, "lower_mark_eV": -5.6, "upper_mark_eV": -2.4}, "Cu 3d": {"electrons_per_atom": 9.2, "centre_eV": -3.66, "lower_mark_eV": -5.5, "upper_mark_eV": -1.4}, "Ti 3d": {"electrons_per_atom": 1.9, "centre_eV": -5.0, "lower_mark_eV": -6.1, "upper_mark_eV": -3.3}, "O 2p": {"electrons_per_atom": 5.0, "centre_eV": -3.88, "lower_mark_eV": -5.8, "upper_mark_eV": -2.0}}, "shares_within_0.3_eV_of_the_valence_band_top_percent": {"O 2p": 71, "Cu 3d": 24, "the rest": 5}, "shares_within_0.3_eV_of_the_conduction_band_bottom_percent": {"Ti 3d": 91, "La 5d": 3, "O 2p": 3, "La 4f": 3}, "shares_of_the_highest_filled_state_percent": {"O 2p": 74, "Cu 3d": 22, "the rest": 3}, "shares_of_the_lowest_empty_state_percent": {"Ti 3d": 94, "La 5d": 4, "La 4f": 2}}, "structure": {"cell": {"a": 3.858, "c": 17.041}, "sites": [["Sr", "2g", 0, 0, 0.099], ["La", "2g", 0, 0, 0.3737], ["Cu", "1c", 0.5, 0.5, 0], ["Ti", "1d", 0.5, 0.5, 0.5], ["Ti", "2h", 0.5, 0.5, 0.2528], ["O", "2e", 0, 0.5, 0.5], ["O", "2f", 0, 0.5, 0], ["O", "2h", 0.5, 0.5, 0.15], ["O", "2h", 0.5, 0.5, 0.3869], ["O", "4i", 0, 0.5, 0.2766]], "relaxed_in": "r²SCAN+U (U = 3 eV on Cu and 1.4 eV on Ti)", "starting_structure": "a calculated one from the Open Quantum Materials Database"}, "ground_state": {"method": "r²SCAN+U", "program": "our DFT code", "energy_above_hull_meV_per_atom": 36, "magnetic_order": "antiferromagnetic"}, "notes_on_the_results": {"notes": ["The remaining notes are on the crystal's structure and ground state.", "The electrons with a U may settle in several states, and this is the lowest that a search found in this cell."]}, "run_times": {"this_property": ["Our DFT code, r²SCAN+U single point with density of states, 2 runs (40 atoms, 6×6×6 k-mesh, 11×11×11 k-mesh for the density of states, spin-polarised): 3.2 to 3.4 min each on 16 vCPUs (AMD EPYC).", "Of these, the runs added for the analysis of the shells (methods run: r²SCAN+U) used 52 vCPU-minutes.", "Of these, the runs added for the analysis of the band edges (methods run: r²SCAN+U) used 54 vCPU-minutes.", "A calculation may also rest on runs that weren't added for it."]}}